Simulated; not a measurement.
{"formula": "SrZnGa2Si", "space_group": "Imm2", "property": "electric field gradients and quadrupole couplings", "method": {"name": "r²SCAN", "program": "dft", "known_error": "In our tests on 74 crystals, 83 quadrupole couplings of various elements lay typically 10% from the measured ones, and within 25% four times in five, though small ones can be far off."}, "notes": ["The gradients are for atoms at rest. Vzz is the tensor's principal value of largest size. A coupling is the size of eQVzz/h, for the isotope's tabulated quadrupole moment Q (Stone, IAEA, INDC(NDS)-0833, 2021). A site's number counts its element's sites in the structure's order."], "caution": "Some of these results are doubtful; see the notes after them.", "structure": {"cell": {"a": 4.35, "b": 4.433, "c": 10.374}, "sites": [["Sr", "2a", 0, 0, 0], ["Zn", "2b", 0, 0.5, 0.2496], ["Ga", "2a", 0, 0, 0.3808], ["Ga", "2b", 0, 0.5, 0.7476], ["Si", "2a", 0, 0, 0.6179]], "relaxed_in": "r²SCAN", "starting_structure": "a calculated one from the Alexandria database"}, "values": {"sites": {"Sr": {"Vzz_1e21_V_per_m2": 2.18, "asymmetry": 0.43, "isotope": "87Sr", "quadrupole_coupling_size_MHz": 16.1, "highest_NQR_line_MHz": 2.64}, "Zn": {"Vzz_1e21_V_per_m2": -3.29, "asymmetry": 0.19, "isotope": "67Zn", "quadrupole_coupling_size_MHz": 9.72, "highest_NQR_line_MHz": 2.89}, "Ga1": {"Vzz_1e21_V_per_m2": -1.56, "asymmetry": 0.71, "Vzz_axis": "along b", "isotope": "69Ga", "quadrupole_coupling_size_MHz": 6.47, "highest_NQR_line_MHz": 3.49}, "Ga2": {"Vzz_1e21_V_per_m2": -5.53, "asymmetry": 0.65, "Vzz_axis": "along c", "isotope": "69Ga", "quadrupole_coupling_size_MHz": 22.9, "highest_NQR_line_MHz": 12.2}, "Si": {"Vzz_1e21_V_per_m2": -1.68, "asymmetry": 0.79}}}, "ground_state": {"method": "r²SCAN", "program": "dft", "energy_above_hull_meV_per_atom": 29, "magnetic_order": "none"}, "notes_on_the_results": {"notes": ["By Löwdin's projections, Ga1's p orbital along the axis of Vzz holds 1.02 electrons, and the two across it 0.77 each on average; Ga2's p orbital along the axis of Vzz holds 0.79 electrons, and the two across it 0.72 each on average. These counts move charge from anions to cations, so they compare only between sites with like neighbours, and to about 0.03 electron. In our tests such counts followed large changes of a gradient, but not always those of about 10%.", "At Sr, Zn and Si, a coarser mesh of k-points may change the gradient by up to a quarter, or by 0.04 × 10²¹ V/m² where it is small."]}, "run_times": {"this_property": ["r²SCAN single point with electric field gradients (5 atoms, 3,840 k-points): 24 s on 16 vCPUs (AMD EPYC).", "r²SCAN single point with electric field gradients (5 atoms, 2,000 k-points): 45 s on 4 vCPUs (AMD EPYC).", "r²SCAN single point (5 atoms, 864 k-points): 33 s on 4 vCPUs (AMD EPYC).", "Together these used 12 vCPU-minutes."]}}